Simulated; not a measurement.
{"series": "A free film of tetragonal (P4₂/nmc) HfO2 with (101) faces, 6 layers of cations thick, at its crystal's own lattice, bare", "what_changes": "the cell, in which a larger one allows more reconstructions", "about": "These values are gathered from the members' own records, and the series may have further members that aren't given here. A pair of members is compared in the methods that have both. The methods disagree on it if two put it in opposite orders, each by more than any stated margin, and it's otherwise too close to tell if one is within that margin. Signs are counted likewise. A percentage is null where the mean size is within the margin. Agreement between methods doesn't show that they're right.", "quantities": [{"quantity": "the mean surface energy of its two faces, in J/m²", "methods_and_checks": ["Single points, in VASP unless another code is named, on r²SCAN+rVV10 structures that the learned potential PET-MAD searched, at 0 K with static nuclei. One-shot HSE06 is HSE06's energy and levels on r²SCAN+rVV10's orbitals, without self-consistency. r²SCAN+rVV10's bare surface energies, as means over Wulff shapes, against 17 measured on oxides, nearly all by calorimetry on powders: 28% off on average (our mark is 25%), and 7 are too large in size; the changes between them are 79% off (mark 50%), and 37 of 49 go the right way. This missed our marks. The measurements disagree too: monoclinic ZrO2 has 3.45 J/m² by its heat of solution (Radha et al., 2009), and 1.93 by that of adsorbing water (Drazin and Castro, 2015). r²SCAN+rVV10's shifts of the outer atoms, against 18 from diffraction on TiO2, Al2O3, MgO and ZnO: 64% off on average (our mark is 40%), and 12 are too large in size; 16 of 18 have the right sign. This missed our marks. A search with twice the effort, from another seed, found a lower form, by over 0.02 J/m², in 0 of 40 bare films that keep their phase. The largest gain was 0.00 J/m², or 0% of their mean surface energy. The records give the forms so found, but a film with no such start may have missed as much."], "members": [{"member": "1×1", "r²SCAN+rVV10": 1.558, "r²SCAN": 1.318, "PBEsol": 1.242, "LDA": 1.474, "one-shot HSE06": 1.201}, {"member": "1×2", "note": "A film that we count as having left this phase is 0.06 J/m² lower in r²SCAN+rVV10.", "r²SCAN+rVV10": 1.545, "r²SCAN": 1.297, "PBEsol": 1.224, "LDA": 1.46, "one-shot HSE06": 1.169}], "agreement": {"margin": 0.02, "all methods": {"on_each_member's_sign": {"agree": 2, "disagree": 0}, "on_each_pair's_order": {"agree": 0, "disagree": 0, "too_close_to_tell": 1}}, "r²SCAN against r²SCAN+rVV10": {"on_each_member's_sign": {"agree": 2, "disagree": 0}, "on_each_pair's_order": {"agree": 0, "disagree": 0, "too_close_to_tell": 1}, "mean_difference": -0.244, "mean_absolute_difference_as_percent_of_the_mean_size": 15.7, "mean_absolute_difference_in_changes_between_members_as_percent_of_their_mean_size": null}, "PBEsol against r²SCAN+rVV10": {"on_each_member's_sign": {"agree": 2, "disagree": 0}, "on_each_pair's_order": {"agree": 0, "disagree": 0, "too_close_to_tell": 1}, "mean_difference": -0.319, "mean_absolute_difference_as_percent_of_the_mean_size": 20.5, "mean_absolute_difference_in_changes_between_members_as_percent_of_their_mean_size": null}, "LDA against r²SCAN+rVV10": {"on_each_member's_sign": {"agree": 2, "disagree": 0}, "on_each_pair's_order": {"agree": 0, "disagree": 0, "too_close_to_tell": 1}, "mean_difference": -0.0845, "mean_absolute_difference_as_percent_of_the_mean_size": 5.4, "mean_absolute_difference_in_changes_between_members_as_percent_of_their_mean_size": null}, "one-shot HSE06 against r²SCAN+rVV10": {"on_each_member's_sign": {"agree": 2, "disagree": 0}, "on_each_pair's_order": {"agree": 0, "disagree": 0, "too_close_to_tell": 1}, "mean_difference": -0.366, "mean_absolute_difference_as_percent_of_the_mean_size": 23.6, "mean_absolute_difference_in_changes_between_members_as_percent_of_their_mean_size": null}}}, {"quantity": "the film's energy over the compound's usual crystal, in meV per cation", "methods_and_checks": ["Single points, in VASP unless another code is named, on r²SCAN+rVV10 structures that the learned potential PET-MAD searched, at 0 K with static nuclei. One-shot HSE06 is HSE06's energy and levels on r²SCAN+rVV10's orbitals, without self-consistency. r²SCAN+rVV10's bare surface energies, as means over Wulff shapes, against 17 measured on oxides, nearly all by calorimetry on powders: 28% off on average (our mark is 25%), and 7 are too large in size; the changes between them are 79% off (mark 50%), and 37 of 49 go the right way. This missed our marks. The measurements disagree too: monoclinic ZrO2 has 3.45 J/m² by its heat of solution (Radha et al., 2009), and 1.93 by that of adsorbing water (Drazin and Castro, 2015). r²SCAN+rVV10's shifts of the outer atoms, against 18 from diffraction on TiO2, Al2O3, MgO and ZnO: 64% off on average (our mark is 40%), and 12 are too large in size; 16 of 18 have the right sign. This missed our marks. A search with twice the effort, from another seed, found a lower form, by over 0.02 J/m², in 0 of 40 bare films that keep their phase. The largest gain was 0.00 J/m², or 0% of their mean surface energy. The records give the forms so found, but a film with no such start may have missed as much."], "members": [{"member": "1×1", "r²SCAN+rVV10": 490.1, "r²SCAN": 453.9, "PBEsol": 423.6, "LDA": 457.3, "one-shot HSE06": 434.7}, {"member": "1×2", "note": "A film that we count as having left this phase is 0.06 J/m² lower in r²SCAN+rVV10.", "r²SCAN+rVV10": 487.0, "r²SCAN": 449.1, "PBEsol": 419.5, "LDA": 454.0, "one-shot HSE06": 427.4}], "agreement": {"margin": 3.0, "all methods": {"on_each_member's_sign": {"agree": 2, "disagree": 0}, "on_each_pair's_order": {"agree": 1, "disagree": 0}}, "r²SCAN against r²SCAN+rVV10": {"on_each_member's_sign": {"agree": 2, "disagree": 0}, "on_each_pair's_order": {"agree": 1, "disagree": 0}, "mean_difference": -37.1, "mean_absolute_difference_as_percent_of_the_mean_size": 7.6, "mean_absolute_difference_in_changes_between_members_as_percent_of_their_mean_size": 54.8}, "PBEsol against r²SCAN+rVV10": {"on_each_member's_sign": {"agree": 2, "disagree": 0}, "on_each_pair's_order": {"agree": 1, "disagree": 0}, "mean_difference": -67.0, "mean_absolute_difference_as_percent_of_the_mean_size": 13.7, "mean_absolute_difference_in_changes_between_members_as_percent_of_their_mean_size": 32.3}, "LDA against r²SCAN+rVV10": {"on_each_member's_sign": {"agree": 2, "disagree": 0}, "on_each_pair's_order": {"agree": 1, "disagree": 0}, "mean_difference": -32.9, "mean_absolute_difference_as_percent_of_the_mean_size": 6.7, "mean_absolute_difference_in_changes_between_members_as_percent_of_their_mean_size": 6.5}, "one-shot HSE06 against r²SCAN+rVV10": {"on_each_member's_sign": {"agree": 2, "disagree": 0}, "on_each_pair's_order": {"agree": 1, "disagree": 0}, "mean_difference": -57.5, "mean_absolute_difference_as_percent_of_the_mean_size": 11.8, "mean_absolute_difference_in_changes_between_members_as_percent_of_their_mean_size": 135.5}}}, {"quantity": "the film's gap, in eV", "methods_and_checks": ["Single points, in VASP unless another code is named, on r²SCAN+rVV10 structures that the learned potential PET-MAD searched, at 0 K with static nuclei. One-shot HSE06 is HSE06's energy and levels on r²SCAN+rVV10's orbitals, without self-consistency. The crystals' ionisation energies in HSE06, one-shot or self-consistent, against 9 from photoemission on oxides and GaN: 7% off on average (our mark is 10%), and 3 are too large in size; the changes between them are 71% off (mark 50%), and 24 of 27 go the right way. This missed our marks. A search with twice the effort, from another seed, found a lower form, by over 0.02 J/m², in 0 of 40 bare films that keep their phase. The largest gain was 0.00 J/m², or 0% of their mean surface energy. The records give the forms so found, but a film with no such start may have missed as much. One-shot gaps are wider than self-consistent ones by 10% in TiO2, 32% in CeO2, and within 5% of them in our other compounds that had both."], "members": [{"member": "1×1", "r²SCAN+rVV10": 4.76, "one-shot HSE06": 5.97}, {"member": "1×2", "note": "A film that we count as having left this phase is 0.06 J/m² lower in r²SCAN+rVV10.", "r²SCAN+rVV10": 4.95, "one-shot HSE06": 6.15}], "agreement": {"margin": 0.05, "one-shot HSE06 against r²SCAN+rVV10": {"on_each_member's_sign": {"agree": 2, "disagree": 0}, "on_each_pair's_order": {"agree": 1, "disagree": 0}, "mean_difference": 1.21, "mean_absolute_difference_as_percent_of_the_mean_size": 24.8, "mean_absolute_difference_in_changes_between_members_as_percent_of_their_mean_size": 5.3}}}, {"quantity": "the crystal's ionisation energy through the film's faces, as their mean, in eV", "methods_and_checks": ["Single points, in VASP unless another code is named, on r²SCAN+rVV10 structures that the learned potential PET-MAD searched, at 0 K with static nuclei. One-shot HSE06 is HSE06's energy and levels on r²SCAN+rVV10's orbitals, without self-consistency. The crystals' ionisation energies in HSE06, one-shot or self-consistent, against 9 from photoemission on oxides and GaN: 7% off on average (our mark is 10%), and 3 are too large in size; the changes between them are 71% off (mark 50%), and 24 of 27 go the right way. This missed our marks. A search with twice the effort, from another seed, found a lower form, by over 0.02 J/m², in 0 of 40 bare films that keep their phase. The largest gain was 0.00 J/m², or 0% of their mean surface energy. The records give the forms so found, but a film with no such start may have missed as much. One-shot gaps are wider than self-consistent ones by 10% in TiO2, 32% in CeO2, and within 5% of them in our other compounds that had both."], "members": [{"member": "1×1", "r²SCAN+rVV10": 7.65, "one-shot HSE06": 8.36}, {"member": "1×2", "note": "A film that we count as having left this phase is 0.06 J/m² lower in r²SCAN+rVV10.", "r²SCAN+rVV10": 7.59, "one-shot HSE06": 8.3}], "agreement": {"margin": 0.05, "one-shot HSE06 against r²SCAN+rVV10": {"on_each_member's_sign": {"agree": 2, "disagree": 0}, "on_each_pair's_order": {"agree": 1, "disagree": 0}, "mean_difference": 0.71, "mean_absolute_difference_as_percent_of_the_mean_size": 9.3, "mean_absolute_difference_in_changes_between_members_as_percent_of_their_mean_size": 0.0}}}, {"quantity": "the mean surface stress, in N/m", "methods_and_checks": ["Single points, in VASP unless another code is named, on r²SCAN+rVV10 structures that the learned potential PET-MAD searched, at 0 K with static nuclei. One-shot HSE06 is HSE06's energy and levels on r²SCAN+rVV10's orbitals, without self-consistency. It hasn't been checked against measurements. A search with twice the effort, from another seed, found a lower form, by over 0.02 J/m², in 0 of 40 bare films that keep their phase. The largest gain was 0.00 J/m², or 0% of their mean surface energy. The records give the forms so found, but a film with no such start may have missed as much."], "members": [{"member": "1×1", "r²SCAN+rVV10": 5.62}, {"member": "1×2", "note": "A film that we count as having left this phase is 0.06 J/m² lower in r²SCAN+rVV10.", "r²SCAN+rVV10": 4.01}]}]}